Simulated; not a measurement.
{"formula": "MgNb4Ru5", "space_group": "P4/mmm", "property": "magnetic ground state among collinear orders", "method": {"name": "r²SCAN", "program": "dft", "known_error": "On metals with no moment on V to Ni or in an f shell in our tests, it told rightly whether a magnet has a net moment or is an antiferromagnet in 4 of 7, gave moments to 7 of 18 that have no magnetic order, and made weak magnets' moments several times too large. Its competing phases and elements may have used any of our builds. Put on one zero, their energies agreed within 0.13 meV per atom in nine of ten, but about one magnetic run in fifty ended in another state."}, "notes": ["The moments are spins alone, and a site's is that within a sphere whose radius is about 0.4 of its atom's shortest bond.", "A label such as Nb2 counts that element's sites, in the structure's order.", "The polarisation is averaged over about 0.1 eV.", "r²SCAN can give a metal moments that are too large, or that the real one lacks, and can choose the wrong order."], "caution": "Some of these results are doubtful; see the notes after them.", "values": {"magnetic_order": "ferromagnetic", "kind_of_order_is_decided_in_this_method": false, "net_moment_μB_per_formula_unit": 0.85, "magnetisation_T": 0.063, "site_moments_μB": {"Nb2": 0.06, "Ru1": 0.43, "Ru3": 0.17}, "spin_polarisation_at_fermi_level_percent": 44, "list_of_orders": [{"order": "parallel spins", "energy_meV_per_magnetic_atom": 0}, {"order": "spins opposed in none of the Ru1–Ru1 pairs at 3.16 Å and all of the Ru3–Ru3 pairs at 9.44 Å", "energy_meV_per_magnetic_atom": 1.7}, {"order": "spins opposed in half of the Ru1–Ru1 pairs at 3.16 Å (0.3 μB on only 1/3 of the Ru)", "energy_meV_per_magnetic_atom": 25}]}, "structure": {"cell": {"a": 3.161, "c": 15.715}, "sites": [["Mg", "1a", 0, 0, 0], ["Nb", "2g", 0, 0, 0.1951], ["Nb", "2g", 0, 0, 0.3996], ["Ru", "1d", 0.5, 0.5, 0.5], ["Ru", "2h", 0.5, 0.5, 0.1073], ["Ru", "2h", 0.5, 0.5, 0.3003]], "relaxed_in": "r²SCAN", "starting_structure": "a calculated one from the Alexandria database"}, "ground_state": {"method": "r²SCAN", "program": "dft", "energy_above_hull_meV_per_atom": 52}, "notes_on_the_results": {"notes": ["By their coarse meshes of k-points, the list's energies can be several meV off.", "The magnetic order is undecided, since the lowest states are too close to rank with confidence. One of them has opposed spins and no net moment, and the values are for another.", "This is the lowest state found from 15 collinear starts. The list's distances and energies, per magnetic atom, are from rougher runs with fewer k-points, on the structure relaxed from parallel spins. With the two compared states relaxed and with the full k-points, the best other state lies 0.3 meV per magnetic atom higher. The list leaves out the state without moments, which lies at +27. The atoms that count as magnetic here are 1/5 of the Ru.", "The ground state leaves out spin–orbit coupling, which is strong on Ru, and can change or remove the moments, and with them the order and any gap."]}}